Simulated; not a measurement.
{"formula": "TiAl2Ge", "space_group": "I4/mmm", "property": "Bader charges", "method": {"name": "r²SCAN, with Bader's analysis of the density", "program": "our DFT code", "known_error": "In our tests on over 100 crystals, our DFT code's and VASP's mean charges of an element differed by 0.01 e in the median, and by about 0.3 e at most, in perchlorates, where our DFT code's match a calculation with all the electrons."}, "notes": ["A Bader charge is not an oxidation state: in a salt it's usually smaller, and in an alloy it also counts how the atoms share the space.", "Our own script averages the atoms' charges, and gives any maximum of the density on a bond between two like atoms of a non-metal or metalloid to those atoms.", "Electrons between the atoms, as in an electride, count as an atom's unless the density has a maximum there."], "structure": {"cell": {"a": 3.769, "c": 8.724}, "sites": [["Ti", "2a", 0, 0, 0], ["Al", "4d", 0, 0.5, 0.25], ["Ge", "2b", 0, 0, 0.5]], "relaxed_in": "r²SCAN", "starting_structure": "a calculated one from the Alexandria database"}, "values": {"mean_charges_e": {"Ti": 1.04, "Al": 0.13, "Ge": -1.3}, "mean_basin_volumes_Å3": {"Ti": 11.4, "Al": 14.6, "Ge": 21.4}}, "ground_state": {"method": "r²SCAN", "program": "our DFT code", "energy_above_hull_meV_per_atom": 25, "magnetic_order": "none"}, "run_times": {"this_property": ["Our DFT code, r²SCAN single point with Bader charges (4 atoms, 3,888 k-points): 19 s on 4 vCPUs (AMD EPYC)."]}}